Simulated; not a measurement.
{"series": "Films of Cu2Cd (space group P6_3/mmc) with diffuse faces", "what_changes": "the face and the current's direction", "about": "These values are gathered from the members' own records, and the series may have further members that aren't given here. A pair of members is compared in the methods that have both. The methods disagree on it if two put it in opposite orders, each by more than any stated margin, and it's otherwise too close to tell if one is within that margin. Signs are counted likewise. A percentage is null where the mean size is within the margin. Agreement between methods doesn't show that they're right.", "quantities": [{"quantity": "the resistivity at 10 nm and 295 K, in µΩ cm", "methods_and_checks": ["Plane-wave PAW DFT, on perfect crystals, each at its functional's own 0 K lattice. Each film or square line is a flawless single crystal at 295 K, with the bulk's bands, and with walls that are assumed to scatter every electron diffusely. Grain boundaries, liners, surface states and confinement are left out, so the narrowest widths only show that model's limit. It's solved in the relaxation-time approximation, in which each state takes the transport time of the nearest patch of the Fermi surface in the bulk's full Boltzmann solution for scattering by phonons. A mean is over 192 evenly spread orientations, as for long grains in series. This model passed its lab check on elemental metals' films. With diffuse faces the main method differed from 16 measured rises in resistivity of thin single-crystal films, of 6 elemental metals and nearly all from one laboratory, by 39% on average (12 too low), where our limit for passing is 50%, and gave about half of the one magnet's. It differed from 12 less certain values by a factor of 1.5 on average. An earlier study of this model missed a stricter limit on more films. Lines are unchecked. No compound has a firm check. The indices count a conventional cell whose a, b and c are 4.97, 4.97 and 8.00 Å."], "members": [{"member": "(0001), with the current along [11-20]", "r²SCAN": 9.15, "PBEsol": 9.02, "RPBE": 10.0, "r²SCAN with spin–orbit coupling": 9.27}, {"member": "(0001), with the current at right angles to [11-20]", "r²SCAN": 9.15, "PBEsol": 9.02, "RPBE": 10.0, "r²SCAN with spin–orbit coupling": 9.27}, {"member": "(10-10), with the current along [-12-10]", "r²SCAN": 9.65, "PBEsol": 9.51, "RPBE": 10.4, "r²SCAN with spin–orbit coupling": 9.77}, {"member": "(10-10), with the current at right angles to [-12-10]", "r²SCAN": 13.3, "PBEsol": 12.9, "RPBE": 13.2, "r²SCAN with spin–orbit coupling": 13.4}, {"member": "(11-20), with the current along [0001]", "r²SCAN": 14.0, "PBEsol": 13.6, "RPBE": 13.8, "r²SCAN with spin–orbit coupling": 14.1}, {"member": "(11-20), with the current at right angles to [0001]", "r²SCAN": 12.0, "PBEsol": 11.9, "RPBE": 12.6, "r²SCAN with spin–orbit coupling": 12.2}, {"member": "(10-11), with the current along [-12-10]", "r²SCAN": 9.79, "PBEsol": 9.64, "RPBE": 10.6, "r²SCAN with spin–orbit coupling": 9.92}, {"member": "(10-11), with the current at right angles to [-12-10]", "r²SCAN": 13.0, "PBEsol": 12.6, "RPBE": 13.1, "r²SCAN with spin–orbit coupling": 13.2}], "agreement": {"margin": 0.1, "all methods": {"on_each_member's_sign": {"agree": 8, "disagree": 0}, "on_each_pair's_order": {"agree": 26, "disagree": 0, "too_close_to_tell": 2}}, "PBEsol against r²SCAN": {"on_each_member's_sign": {"agree": 8, "disagree": 0}, "on_each_pair's_order": {"agree": 27, "disagree": 0, "too_close_to_tell": 1}, "mean_difference": -0.231, "mean_absolute_difference_as_percent_of_the_mean_size": 2.1, "mean_absolute_difference_in_changes_between_members_as_percent_of_their_mean_size": 6.4}, "RPBE against r²SCAN": {"on_each_member's_sign": {"agree": 8, "disagree": 0}, "on_each_pair's_order": {"agree": 26, "disagree": 0, "too_close_to_tell": 2}, "mean_difference": 0.457, "mean_absolute_difference_as_percent_of_the_mean_size": 4.7, "mean_absolute_difference_in_changes_between_members_as_percent_of_their_mean_size": 21.5}, "r²SCAN with spin–orbit coupling against r²SCAN": {"on_each_member's_sign": {"agree": 8, "disagree": 0}, "on_each_pair's_order": {"agree": 27, "disagree": 0, "too_close_to_tell": 1}, "mean_difference": 0.136, "mean_absolute_difference_as_percent_of_the_mean_size": 1.2, "mean_absolute_difference_in_changes_between_members_as_percent_of_their_mean_size": 1.8}}}]}